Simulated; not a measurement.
{"formula": "RbTaV2O8", "space_group": "Pnma", "property": "effective masses", "method": {"name": "r²SCAN without spin–orbit coupling or phonons, as the bare bands' conductivity masses, averaged over each edge's carriers at 300 K", "program": "The DFT code and BoltzTraP2 26.3.1", "known_error": "We have no test on bands as narrow as its holes', whose masses depend strongly on the functional, and whose real carriers often hop as small polarons, while in our tests the electrons' masses of 12 semiconductors were 8% off HSE06's."}, "notes": ["A carrier's mass is the harmonic mean over directions.", "The distance to the next band is the least at one k-point, among the states within 0.1 eV of the edge.", "Coordinates of k are in the reciprocal axes of the conventional cell.", "The remaining notes are on the crystal's structure and ground state.", "In a chromate or an alkali metal's vanadate, the gap in r²SCAN can be too wide, as four were by 15 to 23% in our tests."], "values": {"electron_mass_mₑ": 2.8, "electron_masses_by_direction_mₑ": {"along b": 1.4, "along c": 3.7, "along a": 17}, "electron_density_of_states_mass_mₑ": 7.2, "effective_density_of_conduction_states_at_300_K_per_cm3": 4.9e+20, "conduction_bottom_at": "near k = (0.04, 0.25, 0.08)", "distance_to_the_next_conduction_band_eV": 0.0, "hole_mass_mₑ": 11, "hole_masses_by_direction_mₑ": {"along b": 9.6, "along a": 11, "along c": 15}, "hole_density_of_states_mass_mₑ": 16, "effective_density_of_valence_states_at_300_K_per_cm3": 1.7e+21, "valence_top_at": "near k = (0.04, 0.25, 0.08)", "distance_to_the_next_valence_band_eV": 0.0}, "structure": {"cell": {"a": 14.904, "b": 5.595, "c": 9.088}, "sites": [["Rb", "4c", 0.1108, 0.25, 0.0562], ["Ta", "4c", 0.16, 0.25, 0.5033], ["V", "4c", 0.3362, 0.25, 0.2476], ["V", "4c", 0.4388, 0.25, 0.816], ["O", "4c", 0.0386, 0.25, 0.5866], ["O", "4c", 0.282, 0.25, 0.4193], ["O", "4c", 0.4427, 0.25, 0.2739], ["O", "4c", 0.4573, 0.25, 0.6405], ["O", "8d", 0.1241, 0.0035, 0.3601], ["O", "8d", 0.1957, 0.0014, 0.6469]], "relaxed_in": "r²SCAN", "starting_structure": "a calculated one from the Materials Project"}, "ground_state": {"method": "r²SCAN", "program": "dft", "energy_above_hull_meV_per_atom": 0, "magnetic_order": "none"}, "run_times": {"this_property": ["r²SCAN single point with band energies, 6 runs (48 atoms, 12 k-points): from 10 s (bands at 22 k-points) to 2.5 min (bands at 320 k-points) on 16 vCPUs, summing to 9.5 min.", "r²SCAN single point with band energies (48 atoms, 12 k-points, bands at 2 k-points): 24 s on 4 vCPUs (Intel Xeon).", "BoltzTraP2, band interpolation and Boltzmann transport (48 atoms, 22 bands, 489 irreducible k-points): 13 s on 4 vCPUs (AMD EPYC).", "Together these used 2.6 vCPU-hours."]}}